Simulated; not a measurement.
{"formula": "Cu2(SeO3)2·H2O", "space_group": "P2_1/c", "property": "magnetic ordering temperature, exchange couplings and magnons", "method": {"name": "r²SCAN+U (U = 3 eV on Cu) fit to collinear orders' energies, with a classical Monte Carlo", "program": "The DFT code and UppASD 6.0.2", "known_error": "Our tests had too few crystals with such spins to give its error."}, "notes": ["These values belong to the calculated collinear order, which may well not be the real one, and another order would have others.", "The couplings are from the energies of collinear orders, with the relaxed crystal held. 23 runs were made, in cells of up to 104 atoms. The k-meshes have 8 to 27 points.", "Without a U, this fit gave KCuF₃ five times its measured temperature, so with spins on Cu its temperatures may be far too high.", "The Curie–Weiss temperature is much rougher than an ordering temperature, and can have the wrong sign where couplings compete.", "A coupling's neighbours are the number of such pairs that an atom of its first site has, on average.", "With the same couplings, quantum spins S would have mean-field and Curie–Weiss temperatures (S + 1)/S times as large as these classical ones.", "With a U the couplings and magnons may still be too strong. Classical spins order too low, which can hide that in the temperature.", "An element's sites are numbered as they come in the structure.", "The remaining notes are on the crystal's structure and ground state.", "In our tests on ten oxides and oxychlorides of divalent Cu, the gap in r²SCAN with a U missed measured ones by 0.4 eV on average, and was from 1.0 too narrow to 0.4 too wide.", "r²SCAN+U can choose the wrong magnetic order, or give one to a crystal that really has none."], "caution": "Some of these results are doubtful; see the notes after them.", "structure": {"cell": {"a": 8.455, "b": 7.471, "c": 10.498, "beta": 111.23}, "sites": [["Cu", "4e", 0.0746, 0.1986, 0.0248], ["Cu", "4e", 0.3415, 0.2085, 0.3896], ["H", "4e", 0.1688, 0.5816, 0.1051], ["H", "4e", 0.2743, 0.7538, 0.0791], ["Se", "4e", 0.0588, 0.5975, 0.7854], ["Se", "4e", 0.4857, 0.0614, 0.1701], ["O", "4e", 0.0298, 0.0187, 0.8792], ["O", "4e", 0.1221, 0.1253, 0.6746], ["O", "4e", 0.1262, 0.1011, 0.3689], ["O", "4e", 0.1627, 0.6967, 0.0585], ["O", "4e", 0.3228, 0.1801, 0.0528], ["O", "4e", 0.3954, 0.0191, 0.2865], ["O", "4e", 0.4606, 0.6473, 0.5969]], "relaxed_in": "r²SCAN+U (U = 3 eV on Cu)", "starting_structure": "a measured one from the Crystallography Open Database"}, "values": {"neel_temperature_K": null, "mean_field_temperature_K": 16, "curie_weiss_temperature_K": -3.4, "model_keeps_the_order": true, "magnon_bandwidth_meV": null, "mean_spins_with_what_they_induce_μB": {"Cu1": 1.0, "Cu2": 1.0}, "chief_couplings": [{"pair": "Cu1–Cu2", "distance_Å": 3.15, "neighbours": 1, "spins": "parallel", "J_meV": 0.71}, {"pair": "Cu1–Cu2", "distance_Å": 3.68, "neighbours": 1, "spins": "parallel", "J_meV": -0.35}, {"pair": "Cu1–Cu2", "distance_Å": 5.48, "neighbours": 1, "spins": "opposed", "J_meV": -0.2}, {"pair": "Cu1–Cu2", "distance_Å": 5.95, "neighbours": 1, "spins": "opposed", "J_meV": 0.1}, {"pair": "Cu1–Cu1", "distance_Å": 3.19, "neighbours": 1, "spins": "opposed", "J_meV": -0.73}, {"pair": "Cu2–Cu2", "distance_Å": 5.2, "neighbours": 1, "spins": "opposed", "J_meV": -0.57}, {"pair": "Cu2–Cu2", "distance_Å": 5.29, "neighbours": 2, "spins": "parallel", "J_meV": 0.61}, {"pair": "Cu2–Cu2", "distance_Å": 5.95, "neighbours": 2, "spins": "opposed", "J_meV": -1.11}]}, "ground_state": {"method": "r²SCAN+U", "program": "dft", "energy_above_hull_meV_per_atom": 0, "magnetic_order": "antiferromagnetic", "kind_of_order_is_decided_in_this_method": false}, "notes_on_the_results": {"notes": ["Some of its fitted couplings may be false, so none of these values can be relied on.", "They are fitted to E = −Σ J e·e over pairs of unit vectors, so a positive J favours parallel spins. There are 16 couplings, out to 6.3 Å, which take in those of longer bonds. Of the couplings, 8 are too small to tell from none, and taken as none. The fit misses the energies by 0.08 meV per spin, where those energies span 2.5 meV per spin. So large a misfit could hide weak couplings that matter, so the results are rough.", "All of one atom's couplings add up to: Cu1 +1.18, Cu2 +4.47 meV. In such a sum each counts as positive where it favours this order. In the model, parallel spins lie 1.9 meV per spin above this order, with the structure held.", "This order isn't quite stable in the model, but cooling it in UppASD finds nothing that is lower by a thousandth of its energy.", "In a classical Monte Carlo (UppASD) it orders at 8.0 K, against 16 K in mean field. In two directions or three the order has next to no stiffness against a slow twist, since its couplings are weak there, or cancel. The Monte Carlo's figure then rests on what little holds the order together, and on the shape of the sample that was simulated, so it isn't given as a value. Whether and where the real crystal orders would also depend on quantum fluctuations and on the anisotropy, which is left out.", "Since this order isn't stable in the model, it has no magnons.", "The fit has strong couplings of opposite signs at about 5.2 Å. They may stand in for a longer bond that it lacks, in which case its ordering temperature and magnons may be far off.", "The remaining notes are on the crystal's structure and ground state.", "The magnetic order is undecided, since the lowest states are too close to rank with confidence.", "The gap depends on the order: in r²SCAN+U and on the same k-points, another state, with a net moment of 0.5 μB per formula unit, has a gap that is 0.07 eV narrower."]}, "run_times": {"this_property": ["r²SCAN+U single point, 23 runs (spin-polarised): from 18 s to 3.9 min (both of those: 52 atoms, 3×3×3 k-mesh) on 16 vCPUs, summing to 22 min.", "UppASD, classical Heisenberg Monte Carlo temperature scan with the model's ground state (8 spins and 28 couplings per cell, supercells of some thousands of spins): 46 s on 16 vCPUs (AMD EPYC).", "Together these used 6.0 vCPU-hours."]}}